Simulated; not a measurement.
{"formula": "AgOF2", "space_group": "C2", "property": "relaxed structure and formation energy", "method": {"name": "r²SCAN+rVV10", "program": "dft", "known_error": "On layered crystals in our tests, it missed measured formation enthalpies by 0.08 eV per atom and volumes by 1.9% on average; but in 131 F-rich crystals, r²SCAN+rVV10, mostly without a U, made every volume smaller than the measured one, by 6% on average. Its competing phases and elements may have used one too. Put on one zero, their energies agreed within 0.13 meV per atom in nine of ten, but about one magnetic run in fifty ended in another state."}, "notes": ["DFT took every step of the relaxation. No distortion of lower symmetry was looked for, except any that an order of spins or orbitals brings, so the crystal may be unstable against one.", "The hull is built from a list of measured and predicted phases of these elements, in the same method. Most of those were relaxed by a learned potential and then loosely by DFT, which in a few left the potential's cell as it was.", "In our tests the cohesive energies of 22 transition metals missed by 0.4 eV per atom on average, and a compound carries its elements' errors in proportion.", "A label such as F1 counts that element's sites, in the structure's order.", "The formation energy is relative to fcc Ag, O₂ molecules and F₂ molecules.", "Our list of phases has no other structure of this formula, so none was compared.", "Its gap is called direct or indirect in the zone of the magnetic cell, which is twice as large as the crystal's primitive cell and folds its bands.", "Without a U, the gap in r²SCAN+rVV10 of a compound with moments on an open d shell can be several times too narrow.", "r²SCAN+rVV10 can choose the wrong magnetic order, or give one to a crystal that really has none."], "caution": "Some of these results are doubtful; see the notes after them.", "values": {"formation_energy_eV_per_atom": -0.945, "energy_above_hull_meV_per_atom": 79, "cohesive_energy_eV_per_atom": 2.89, "band_gap_eV": 0.87, "gap_is_direct": true, "least_direct_gap_eV": 0.87, "density_g_per_cm3": 4.09, "volume_Å3_per_atom": 16.42, "magnetic_order": "antiferromagnetic", "kind_of_order_is_decided_in_this_method": true, "net_moment_μB_per_formula_unit": 0.0, "dimensions_of_bonding": 2, "is_polar": true, "nearest_neighbours_Å": {"O–O": 1.21, "Ag–F": 2.09}, "neighbours": {"Ag": "6 F (4 at 2.09 to 2.10 and 2 at 2.65 to 2.67 Å)", "O": "1 O at 1.21 Å", "F1": "3 Ag (2 at 2.10 and 1 at 2.65 Å, the nearest two 110° apart)", "F2": "3 Ag (1 at 2.09, 1 at 2.10 and 1 at 2.67 Å, the nearest two 114° apart)"}, "shortest_distances_of_other_pairs_Å": {"Ag–Ag": 3.43}, "lowest_mixture_of_other_formulas": [{"formula": "AgF2", "space_group": "Pbca", "share_of_atoms": 0.75, "formation_energy_eV_per_atom": -1.343, "structure_is_from": "the Materials Project"}, {"formula": "O2", "space_group": "C2/m", "share_of_atoms": 0.25, "formation_energy_eV_per_atom": -0.068, "structure_is_from": "the Materials Project"}], "energy_above_that_mixture_meV_per_atom": 79}, "structure": {"cell": {"a": 11.912, "b": 3.811, "c": 5.795, "beta": 93.15}, "sites": [["Ag", "4c", 0.2489, 0, 0.2465], ["O", "4c", 0.0012, 0.3937, 0.3962], ["F", "4c", 0.1693, 0.5892, 0.0597], ["F", "4c", 0.1748, 0.9049, 0.5604]], "relaxed_in": "r²SCAN+rVV10", "before_relaxation": {"source": "a calculated one from the Alexandria database", "space_group": "P1", "cell": {"a": 4.013, "b": 5.992, "c": 6.692, "alpha": 77.57, "beta": 78.1, "gamma": 89.24}, "sites": [["Ag", "1a", 0, 0, 0], ["Ag", "1a", 0.4995, 0.4956, 0.0035], ["O", "1a", 0.9115, 0.5845, 0.5201], ["O", "1a", 0.9169, 0.7948, 0.476], ["F", "1a", 0.1698, 0.7223, 0.8587], ["F", "1a", 0.4347, 0.2213, 0.8594], ["F", "1a", 0.5683, 0.7748, 0.1388], ["F", "1a", 0.8362, 0.2744, 0.1492]]}}, "notes_on_the_results": {"notes": ["The crystal's relaxation began in space group P1 with 8 atoms in the primitive cell, and ended within 0.03 Å of the higher symmetry of space group C2.", "Through its 6 F, Ag shares edges with 6 Ag. That count leaves out O.", "The strongest bonds, judged by their lengths, form layers and separate O₂ groups, and the shortest contact between those is O–F at 2.83 Å.", "Started from a learned potential's guess instead, DFT relaxes the crystal into another form, which isn't clearly lower."]}, "run_times": {"relaxation_and_ground_state": ["The learned potential PET-MAD, first guess at the structure, which DFT may not use (8 atoms): 29 s on 4 vCPUs (AMD EPYC).", "r²SCAN+rVV10 single point, 4 runs (8 atoms): from 10 s (144 k-points, light settings) to 16 s (60 k-points, spin-polarised) on 4 vCPUs (AMD EPYC), summing to 54 s.", "r²SCAN+rVV10 single point, 35 runs (spin-polarised): from 9 s (8 atoms, 144 k-points, light settings) to 27 s (32 atoms, 36 k-points, light settings) on 16 vCPUs (AMD EPYC), summing to 8.3 min.", "r²SCAN+rVV10 relaxation, 20 runs (spin-polarised): from 8 s (8 atoms, 72 k-points, 2 steps) to 65 s (16 atoms, 80 k-points, 10 steps) on 16 vCPUs (AMD EPYC), summing to 10 min.", "r²SCAN+rVV10 single point with band energies, 2 runs (16 atoms, 180 k-points, spin-polarised): 35 s (bands at 31 k-points) and 66 s (bands at 244 k-points) on 16 vCPUs (AMD EPYC).", "Together these used 5.5 vCPU-hours."]}}